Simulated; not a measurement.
{"formula": "SrAl2Sb2O7", "space_group": "R32", "property": "point defect", "of": {"defect": "Al on Sb's site"}, "method": {"name": "r²SCAN supercell at one k-point, searched from several starting structures in PBEsol, corrected for its size, and set against HSE06's band edges", "program": "VASP 6.6.1, with our DFT code for the band edges and the permittivity, and pydefect 0.10.1 for the correction"}, "notes": ["Charges from 0 to −2 were calculated, in a supercell of 48 atoms whose images lie 9.9 Å apart. There, at one mean-value k-point, away from Γ, VASP relaxed nine defect structures with PBEsol, and then, with r²SCAN, the best at each charge that the defect held. A relaxation stops, often at its first step in the second functional, once it is predicted to gain under 4 meV more in the first or 8 meV in the second, and that gain is counted. One that runs out of steps may have up to 50 meV left. The size correction (after Kumagai and Oba) uses a static permittivity of 6.0 to 8.8 by axis.", "O₂ is taken as no richer than at 1000 K and 1 bar, and all else is at 0 K.", "The remaining notes are on the crystal's structure and ground state.", "The gap in r²SCAN is typically 20 to 30% too narrow, by our tests."], "caution": "Some of these results are doubtful; see the notes after them.", "structure": {"cell": {"a": 5.36, "c": 23.355}, "sites": [["Sr", "3a", 0, 0, 0], ["Al", "6c", 0, 0, 0.4263], ["Sb", "6c", 0, 0, 0.2214], ["O", "3b", 0, 0, 0.5], ["O", "18f", -0.0002, 0.613, 0.0672]], "relaxed_in": "r²SCAN", "starting_structure": "a calculated one, made by putting other elements into a structure from the Materials Project or the Crystallography Open Database and relaxing it with the learned potential PET-OMat"}, "values": {"host_band_gap_eV": 4.38, "stable_charges": [0], "further_charges_may_be_stable": true, "transition_levels": [], "formation_energy_with_fermi_level_at_valence_band_top_eV": {"0": 1.55}, "formation_energy_with_fermi_level_in_mid_gap_eV": 1.55, "growth_for_these_energies": {"favours_the_defect": "most", "chemical_potentials_from_elements_at_0_K_eV": {"Al": -4.68, "Sb": 0.0}, "in_equilibrium_with": ["the phases into which the crystal would decompose, in its place", "solid AlSbO₃ from Alexandria", "solid SrAl₁₂O₁₉ from the Materials Project", "solid SrSb₂O₄ (structure by analogy)"]}}, "ground_state": {"method": "r²SCAN", "program": "our DFT code", "energy_above_hull_meV_per_atom": 25, "magnetic_order": "none"}, "notes_on_the_results": {"notes": ["Aligned by the mean electrostatic potential, HSE06's valence-band top lies 0.45 eV below r²SCAN's, and its conduction-band bottom 0.22 eV above r²SCAN's, whose gap is 3.71 eV with the supercell's settings. These values leave out spin–orbit coupling, which hardly changes the ground state's gap. Unless it is said below, a deep level stays put while those edges move, so its depth changes by that edge's shift.", "At a charge of −2, it has 3 O at 1.69 Å, where Sb had 3 O at 1.96 Å, and lies 1.2 Å off the site. At a charge of −1, with one unpaired electron and 59% of the atoms' spin on two Sb and two O, it has 3 O at 1.69 Å, where Sb had 3 O at 1.96 Å, and lies 1.1 Å off the site. At a charge of 0, it has 3 O at 1.69 Å, where Sb had 3 O at 1.96 Å, and lies 1.1 Å off the site.", "These energies put the crystal 25 meV per atom above its competing phases of other formulas, which is within the functional's error, so it is taken as level with them, which narrows the chemical potentials' range or fixes them.", "The following capture's numbers are only for information, and aren't settled, since the energy of one of its two charges isn't. At a charge of −1 the defect can capture a hole from the valence-band top, which frees 4.15 eV. The atoms then move, by 4.0 amu^½ Å in mass-weighted distance, and give 0.56 eV to phonons, so the emission peaks at 3.59 eV. Of that relaxation, 0.13 eV is the correction for the cell's size, mostly for the ions' polarisation beyond it. The motion and its forces are only those within the cell. By the forces that set off that motion, the phonons' mean energy is 52 meV, and so the Huang–Rhys factor is 11. That makes the band 0.40 eV wide at half its height in the cold, and 0.46 eV at 300 K. The two states' parabolas cross 5.8 eV up, which is the classical barrier to capture without light. Any error in HSE06's gap passes into these energies.", "No run was made at a positive charge, since the search stops where PBEsol shows no level of the defect's own for more holes, so such a state isn't ruled out. Not every starting structure settled in the search for a distortion that traps a hole at a charge of −2, so a lower state at a charge of −1 may have been missed.", "At a charge of −1, but for the move of the conduction-band bottom to HSE06's, electrons are bound hardly more deeply than in the perfect crystal, if at all, and may lie on the host. So that charge isn't counted. Whether a charge more negative than 0 is stable isn't known, since that turns on an energy that this method can't give.", "These numbers aren't settled, and are only for information. With the Fermi level at the valence-band top, the formation energy came out at 5.70 eV at a charge of −1 and 9.88 eV at −2. Counted from the valence-band top, the runs put the level (0/−1) at 4.15 eV and the level (−1/−2) at 4.18 eV.", "Only the nearest neighbours are listed, so longer bonds may be left out. HSE06 often makes so wide a gap too narrow, by a few tenths of an eV or, in the widest, by over 2 eV, so levels may lie further from one edge or both than is given, and one just inside the true gap may be missed. The edges' error also passes into the formation energies of charged states, and of those with a shallow or localised carrier."], "on_the_method": {"known_error": "This sort of defect wasn't checked systematically, but donors' levels deeper than 0.1 eV were 0.4 eV from measured ones on average, and anion vacancies' 0.6 eV; formation energies were 0.5 eV off for Schottky and Frenkel pairs, nearly all in halides, and a like calculation of neutral oxygen vacancies was 0.8 eV off."}}, "run_times": {"this_property": ["Our DFT code, r²SCAN single point (12 atoms, 49 k-points): 4 s on 4 vCPUs (AMD EPYC).", "Our DFT code, HSE06 single point (12 atoms, 36 k-points): 21 s on 16 vCPUs (AMD EPYC).", "Our DFT code, r²SCAN single point with band energies (12 atoms, 108 k-points, bands at 4 k-points): 11 s on 4 vCPUs (AMD EPYC).", "Our DFT code, r²SCAN DFPT Γ-point phonons, permittivity and Born charges with their ground state (12 atoms, 49 k-points, further k-points of its own for the field's response): 29 s on 16 vCPUs (AMD EPYC).", "pydefect, finite-size charge corrections, 9 runs: 2 to 4 s each on 4 vCPUs, summing to 21 s.", "Its runs, timed or not, include those on the perfect crystal, and any on an element, but not those behind its hull of competing phases."]}}